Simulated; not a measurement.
{"formula": "ZrPdGa2", "space_group": "Pnma", "property": "optical response and colour of a metal", "method": {"name": "r²SCAN", "program": "dft", "known_error": "In our tests on 21 metals, its reflectance near 633 nm missed the measured one by 4 percentage points in the median, but by 19 to 28 in copper, TiN and AuAl₂, and in an earlier test by 38 in VN."}, "notes": ["The spectrum is that of independent particles, without local fields or spin–orbit coupling. The free electrons' damping isn't calculated, but taken as 0.1 eV. The transitions between bands are smeared by 0.1 eV, and their lifetimes, which would smooth peaks and dips, are left out.", "A reflectance is a flat surface's at normal incidence, and the colour is that of its mirror reflection in daylight. They and ε are means over polarisations. The film is free-standing and has that mean ε, and the sunlight is AM1.5G. The sphere is far smaller than the wavelength, and a value for a range is a mean over photon energy."], "caution": "Some of these results are doubtful; see the notes after them.", "structure": {"cell": {"a": 6.601, "b": 4.087, "c": 9.884}, "sites": [["Zr", "4c", 0.244, 0.25, 0.1793], ["Pd", "4c", 0.4335, 0.25, 0.9045], ["Ga", "4c", 0.0556, 0.25, 0.8387], ["Ga", "4c", 0.2811, 0.25, 0.4684]], "relaxed_in": "r²SCAN", "starting_structure": "a calculated one from the Alexandria database"}, "values": {"unscreened_plasma_energy_of_free_electrons_eV": null, "polarisation_of_plasmon_and_onset": "none, as they are those of the mean ε", "lowest_plasmon_eV": null, "interband_onset_eV": null, "reflectance_percent": {"450 nm": 51, "550 nm": 56, "633 nm": 57, "650 nm": 57}, "permittivity_at_633_nm": {"ε1": 7.7, "ε2": 31}, "interband_ε2": {"0.5 eV": 49, "0.75 eV": 35, "1 eV": 32, "1.25 eV": 33, "1.5 eV": 27, "2 eV": 30, "3 eV": 18, "5 eV": 11}, "colour_CIELAB": {"L*": 80, "a*": 0, "b*": 4, "C*": 4}, "sunlight_absorbed_by_an_opaque_piece_percent": 44, "daylight_through_a_10_nm_film_percent": 17, "width_of_hyperbolic_range_eV": 0.0, "absorption_of_a_small_sphere_in_water_um2_per_um3": {"400 to 700 nm": 11, "700 to 1350 nm": 3.6}, "mean_interband_ε2_from_800_to_2500_nm": 34}, "ground_state": {"method": "r²SCAN", "program": "dft", "energy_above_hull_meV_per_atom": 0, "magnetic_order": "none"}, "notes_on_the_results": {"notes": ["In this method it is a semimetal, whose few free carriers depend on how the Fermi level is smeared. Their plasma energy comes out about 1.5 eV (1.4 along a, 1.8 along b and 1.3 along c), which is too rough to count as a value, and the plasmon gets none either.", "The mean ε₂ of the transitions between bands is already over 1 at 0.3 eV, the lowest energy that is looked at, so no onset is given.", "At 633 nm, depending on the polarisation, it reflects 56% along a, 56% along b and 60% along c, a contrast of 4 points.", "The absorption of a small sphere of it in water has no strong, clear peak between 0.5 and 5 eV, but rises to 48 μm² per μm³ by 5 eV. The sphere's plasmon needs ε₁ near −3.5 and a small ε₂.", "From 2.82 eV to 4.49 eV, ε₁ is negative for one polarisation and positive for another, and that is the widest of several such stretches. But to count as hyperbolic it has to be larger in size than ε₂ in both, and no such range is 0.05 eV wide. Within that stretch it comes nearest at 3.21 eV, where ε is −1.8 + 13i along a, 4.7 + 18i along b and −3.9 + 15i along c."]}, "run_times": {"this_property": ["r²SCAN single point with independent-particle optics (16 atoms, 240 k-points, 120-point k-mesh for the optics, 233 bands, k·p interpolation between the k-points): 2.2 min on 16 vCPUs (Intel Xeon)."]}}